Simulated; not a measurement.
{"formula": "BiScSe2", "space_group": "R-3m", "property": "Bader charges", "method": {"name": "r²SCAN+rVV10, with Bader's analysis of the density", "program": "our DFT code", "known_error": "In our tests on over 100 crystals, our DFT code's and VASP's mean charges of an element differed by 0.01 e in the median, and by about 0.3 e at most, in perchlorates, where our DFT code's match a calculation with all the electrons."}, "notes": ["A Bader charge is not an oxidation state: in a salt it's usually smaller, and in an alloy it also counts how the atoms share the space.", "Our own script averages the atoms' charges, and gives any maximum of the density on a bond between two like atoms of a non-metal or metalloid to those atoms.", "Electrons between the atoms, as in an electride, count as an atom's unless the density has a maximum there.", "The values leave out spin–orbit coupling."], "values": {"mean_charges_e": {"Bi": 0.45, "Sc": 1.78, "Se": -1.11}, "mean_basin_volumes_Å3": {"Bi": 35.7, "Sc": 10.4, "Se": 31.4}}, "structure": {"cell": {"a": 3.775, "c": 26.456}, "sites": [["Bi", "3a", 0, 0, 0], ["Sc", "3b", 0, 0, 0.5], ["Se", "6c", 0, 0, 0.1086]], "relaxed_in": "r²SCAN+rVV10", "starting_structure": "a calculated one from the Alexandria database"}, "ground_state": {"method": "r²SCAN+rVV10", "program": "our DFT code", "energy_above_hull_meV_per_atom": 96, "magnetic_order": "none"}, "run_times": {"this_property": ["Our DFT code, r²SCAN+rVV10 single point with Bader charges (4 atoms, 2,700 k-points): 11 s on 16 vCPUs (AMD EPYC)."]}}